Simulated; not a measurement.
{"material": "amorphous Ni₆₇Ir₂₂Al₆P₅", "family": "amorphous metals", "design": {"base": "Ni", "second": "Al", "second_percent": 6, "third": "P", "third_percent": 5, "fourth": "Ir", "fourth_percent": 22}, "nominal_atomic_percent": {"Al": 6.0, "Ir": 22.0, "Ni": 67.0, "P": 5.0}, "method": "One cell of this glass, which learned potentials quenched from the melt and DFT then relaxed. One cell's values scatter about the glass's. So fast a quench leaves more disorder than a real glass has, and the composition may really crystallise or unmix. VASP then calculated the cells in r²SCAN at one k-point, without spin. A cell counts as relaxed if no force is over 0.15 eV/Å. For the moduli, our DFT code relaxed the atoms of this cell further, to a tolerance of 0.01 eV/Å, in r²SCAN at one k-point, at VASP's volume and with spin treated as in VASP. No atom moved by more than 0.13 Å. Our DFT code then relaxed the atoms again under each of six strains, at ±1%. A cell gives no moduli if an atom then moves by over 0.15 Å. One k-point is coarse for a metal, so a finer mesh could move the moduli either way. The moduli are Voigt's averages, an upper bound. Neighbours are counted within the mean of their solid-angle shells (but within 0.4 Å of the sum of their covalent radii for a pair of B or P with B, Si, P or Ge), and their means are over the atoms. The mean bond length averages each kind of bond's median. The formation energy is from the elements' crystals and molecules, whose runs had their own cutoff and k-meshes, with no correction.", "check_against_measurements": {"summary": "Against measurements on amorphous metals, this method's mean error, and its root-mean-square error in a change, were: density 3% high and 9% (31 cases); Young's modulus 9% low and 17% (58 cases, and 2 with no value). Over amorphous materials of all sorts, they were 1% high and 2% for 50 bond lengths, and 1% high and 13% for 53 coordination numbers. No formation energy or thermal conductivity was compared. Magnetisations were compared almost only for alloys rich in Fe, Co and Ni. The spins start parallel, so a dilute alloy can keep a moment here and really be no ferromagnet, as Co₄₅Y₅₅ did, with 0.12 T. Moduli for which DFT relaxed the atoms under strain, as here, weren't compared with measurements. In those that were, a learned potential proposed how the atoms shift, which relaxes them less fully, and so gives stiffer values. So this record's method is probably further below measured moduli, on average, than that comparison shows.", "properties": {"density": {"bar": "missed, with an error in a change of 9%, against a bar of 5.5% and 80% for predicting no change", "least_change_taken_as_resolved": "10%"}, "Young's modulus": {"bar": "unchecked", "least_change_taken_as_resolved": "22%"}}}, "atoms_in_the_cell": {"Al": 6, "Ir": 23, "Ni": 69, "P": 5}, "density_g_per_cm3": 12.054, "youngs_modulus_gpa": 128.692, "mean_coordination": 11.981, "mean_bond_length_angstrom": 2.522, "formation_energy_ev_per_atom": -0.014, "bulk_modulus_gpa": 230.779, "shear_modulus_gpa": 45.731, "failures": [], "structure_from_the_learned_potential": {"cubic_cell_side_angstrom": 10.66, "positions_angstrom": {"Al": [[3.488, 9.233, 5.781], [9.599, 5.914, 1.32], [10.114, 6.566, 5.378], [7.19, 8.776, 7.439], [10.305, 1.811, 10.174], [2.228, 5.084, 8.247]], "Ir": [[6.523, 0.146, 3.365], [0.934, 2.875, 2.893], [4.484, 10.549, 9.97], [5.319, 4.296, 8.687], [8.095, 1.866, 2.307], [4.576, 3.941, 4.845], [6.045, 1.803, 8.912], [8.58, 0.173, 0.388], [8.66, 6.182, 7.697], [7.326, 4.355, 1.831], [0.69, 9.404, 2.414], [0.298, 4.982, 9.906], [5.318, 7.476, 6.349], [5.287, 3.379, 0.444], [2.678, 9.629, 8.388], [3.269, 6.87, 0.935], [3.7, 6.662, 4.448], [6.924, 3.048, 6.783], [7.352, 7.828, 9.979], [3.084, 8.834, 3.109], [4.737, 5.104, 2.428], [7.93, 2.837, 10.417], [9.487, 2.594, 6.982]], "Ni": [[7.757, 7.261, 5.543], [1.694, 6.824, 2.973], [10.284, 1.211, 4.225], [6.804, 9.297, 1.298], [2.359, 0.772, 2.147], [3.266, 0.88, 6.101], [6.935, 3.807, 4.268], [9.465, 8.509, 6.759], [4.595, 10.206, 1.78], [2.457, 4.606, 3.774], [2.887, 7.401, 7.165], [8.018, 1.613, 4.887], [5.008, 10.59, 7.42], [4.08, 5.329, 6.773], [2.573, 9.261, 0.531], [6.145, 6.293, 4.067], [3.162, 4.663, 10.495], [5.633, 5.93, 0.166], [5.225, 7.657, 2.257], [0.086, 5.218, 3.462], [0.394, 3.548, 5.178], [3.512, 2.523, 9.361], [1.717, 10.575, 4.41], [2.87, 2.215, 4.246], [1.493, 2.933, 0.384], [9.876, 7.263, 9.645], [1.731, 5.696, 5.74], [6.468, 5.289, 6.25], [9.954, 7.531, 3.127], [2.436, 3.478, 6.369], [1.988, 0.771, 10.21], [9.137, 8.465, 1.035], [9.226, 3.454, 3.652], [7.96, 5.379, 10.13], [0.74, 7.439, 0.919], [9.872, 3.548, 1.253], [5.46, 8.803, 4.316], [8.736, 4.568, 5.699], [9.061, 9.438, 8.991], [0.972, 9.596, 6.543], [3.244, 3.173, 2.004], [4.482, 2.615, 7.116], [4.97, 8.493, 8.596], [10.567, 1.0, 1.748], [6.235, 1.064, 0.81], [0.563, 7.008, 7.467], [1.829, 7.292, 9.517], [8.391, 5.794, 3.635], [6.812, 10.175, 9.354], [5.471, 2.421, 2.883], [7.395, 6.799, 1.591], [0.232, 9.816, 10.632], [4.144, 0.226, 4.0], [0.961, 1.464, 6.244], [9.479, 0.201, 6.421], [8.914, 10.177, 2.824], [7.15, 0.554, 6.903], [1.492, 7.982, 4.98], [8.548, 1.109, 8.679], [1.064, 2.85, 8.484], [10.169, 9.375, 4.656], [0.086, 4.716, 7.214], [0.28, 0.391, 8.373], [7.614, 8.242, 3.367], [4.026, 6.426, 9.107], [6.316, 6.41, 8.344], [5.583, 1.579, 5.255], [7.783, 9.713, 5.193], [1.44, 5.033, 1.493]], "P": [[9.13, 4.08, 8.765], [2.391, 1.262, 7.987], [0.466, 8.831, 8.625], [5.068, 8.343, 0.144], [3.843, 1.53, 0.766]]}}, "structure_relaxed_by_dft": {"cubic_cell_side_angstrom": 10.658, "positions_angstrom": {"Al": [[3.448, 9.186, 5.653], [9.601, 5.864, 1.311], [10.139, 6.535, 5.445], [7.274, 8.818, 7.512], [10.295, 1.771, 10.172], [2.284, 5.098, 8.192]], "Ir": [[6.497, 0.207, 3.313], [0.979, 2.847, 2.977], [4.461, 10.533, 9.905], [5.226, 4.273, 8.685], [8.058, 1.904, 2.303], [4.656, 3.991, 4.965], [6.039, 1.801, 8.887], [8.583, 0.168, 0.44], [8.607, 6.185, 7.702], [7.348, 4.393, 1.788], [0.64, 9.385, 2.426], [0.41, 4.997, 9.902], [5.419, 7.716, 6.244], [5.268, 3.395, 0.461], [2.675, 9.681, 8.273], [3.232, 6.781, 0.937], [3.727, 6.644, 4.463], [6.743, 3.135, 6.723], [7.28, 7.77, 9.941], [3.052, 8.812, 3.093], [4.785, 5.062, 2.508], [7.948, 2.815, 10.417], [9.341, 2.561, 7.026]], "Ni": [[7.893, 7.387, 5.502], [1.745, 6.759, 2.975], [10.261, 1.215, 4.267], [6.803, 9.289, 1.294], [2.333, 0.753, 2.098], [3.2, 0.783, 6.073], [6.976, 3.894, 4.253], [9.562, 8.49, 6.914], [4.585, 10.164, 1.741], [2.506, 4.58, 3.824], [2.912, 7.441, 7.159], [7.986, 1.664, 4.863], [5.095, 10.446, 7.277], [4.195, 5.497, 6.801], [2.566, 9.213, 0.522], [6.183, 6.436, 4.038], [3.065, 4.595, 10.451], [5.66, 5.879, 0.188], [5.186, 7.596, 2.166], [0.109, 5.188, 3.501], [0.337, 3.545, 5.217], [3.55, 2.458, 9.423], [1.66, 10.622, 4.342], [3.018, 2.242, 4.262], [1.468, 2.842, 0.458], [9.863, 7.201, 9.665], [1.75, 5.711, 5.763], [6.574, 5.446, 6.152], [9.992, 7.459, 3.097], [2.419, 3.501, 6.347], [1.992, 0.746, 10.159], [9.136, 8.454, 1.037], [9.249, 3.451, 3.628], [7.988, 5.374, 10.137], [0.739, 7.402, 0.946], [9.906, 3.513, 1.257], [5.425, 8.851, 4.106], [8.755, 4.541, 5.705], [9.065, 9.376, 9.134], [0.981, 9.656, 6.432], [3.257, 3.154, 2.016], [4.376, 2.523, 7.144], [4.947, 8.462, 8.577], [10.552, 1.019, 1.783], [6.224, 1.061, 0.79], [0.58, 6.881, 7.57], [1.849, 7.417, 9.529], [8.391, 5.799, 3.666], [6.814, 10.182, 9.428], [5.533, 2.519, 2.909], [7.428, 6.831, 1.614], [0.255, 9.801, 10.636], [4.115, 0.22, 3.939], [0.918, 1.527, 6.274], [9.455, 0.166, 6.364], [8.922, 10.264, 2.906], [7.189, 0.689, 6.91], [1.434, 7.965, 4.916], [8.531, 1.026, 8.722], [1.057, 2.851, 8.535], [9.983, 9.195, 4.701], [0.072, 4.639, 7.245], [0.26, 0.381, 8.34], [7.679, 8.317, 3.364], [3.996, 6.421, 9.205], [6.194, 6.399, 8.252], [5.533, 1.535, 5.252], [7.566, 9.763, 5.238], [1.432, 4.966, 1.53]], "P": [[9.167, 4.106, 8.793], [2.411, 1.339, 7.943], [0.464, 8.832, 8.559], [5.061, 8.317, 0.111], [3.897, 1.485, 0.797]]}}, "run_times": ["tight r²SCAN relaxation in our DFT code, 6 runs (97 to 103 atoms): 40 to 155 s each on 16 vCPUs (AMD EPYC).", "r²SCAN relaxations in our DFT code at a strain of each sign, 23 runs (97 to 103 atoms): 65 to 480 s each on 16 vCPUs (AMD EPYC, Intel Xeon)."]}